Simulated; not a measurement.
{"formula": "Rb8Co3O8", "space_group": "C2/m", "property": "magnetic ground state among collinear orders", "method": {"name": "r²SCAN+U (U = 2.3 eV on Co)", "program": "dft", "known_error": "On oxides and halides with a U in our tests, it told rightly whether a magnet has a net moment or is an antiferromagnet in 158 of 184, missed measured ordered moments by 0.3 μB on average, and gave an order to 10 of 11 that really have none. Its competing phases and elements may have used any of our builds. Put on one zero, their energies agreed within 0.13 meV per atom in nine of ten, but about one magnetic run in fifty ended in another state."}, "notes": ["The moments are spins alone, and a site's is that within a sphere whose radius is about 0.4 of its atom's shortest bond.", "A label such as Co1 counts that element's sites, in the structure's order.", "In our tests on oxides, the gap in r²SCAN with a U missed measured ones by 0.5 eV on average, and was about as often too wide as too narrow."], "caution": "Some of these results are doubtful; see the notes after them.", "values": {"magnetic_order": "ferromagnetic", "kind_of_order_is_decided_in_this_method": false, "net_moment_μB_per_formula_unit": 11.0, "magnetisation_T": 0.29, "site_moments_μB": {"Co1": 2.27, "Co2": 2.65, "O1": 0.23, "O2": 0.32, "O3": 0.34, "O4": 0.3}, "list_of_orders": [{"order": "spins opposed in half of the Co2–Co2 pairs at 5.45 Å, half at 5.60 Å and all at 7.28 Å", "energy_meV_per_magnetic_atom": -0.1}, {"order": "parallel spins", "energy_meV_per_magnetic_atom": 0}, {"order": "spins opposed in half of the Co2–Co2 pairs at 5.45 Å, half at 5.60 Å and none at 7.28 Å", "energy_meV_per_magnetic_atom": 0.3}, {"order": "spins opposed in all of the Co2–Co2 pairs at 5.45 Å and none at 5.60 Å", "energy_meV_per_magnetic_atom": 0.8}]}, "structure": {"cell": {"a": 20.187, "b": 5.692, "c": 8.159, "beta": 107.56}, "sites": [["Rb", "4i", 0.1065, 0, 0.4496], ["Rb", "4i", 0.1708, 0, 0.963], ["Rb", "4i", 0.3037, 0, 0.7081], ["Rb", "4i", 0.472, 0, 0.2593], ["Co", "2a", 0, 0, 0], ["Co", "4i", 0.3124, 0, 0.3029], ["O", "4i", 0.0197, 0, 0.81], ["O", "4i", 0.2285, 0, 0.3292], ["O", "4i", 0.322, 0, 0.095], ["O", "4i", 0.388, 0, 0.4846]], "relaxed_in": "r²SCAN+U (U = 2.3 eV on Co)", "starting_structure": "a calculated one from the Alexandria database"}, "ground_state": {"method": "r²SCAN+U", "program": "dft", "energy_above_hull_meV_per_atom": 6}, "notes_on_the_results": {"notes": ["By their coarse meshes of k-points, the list's energies can be several meV off.", "The magnetic order is undecided, since the lowest states are too close to rank with confidence. One of them has opposed spins and no net moment, and the values are for another.", "No state is clearly lower than this one, of those found from 16 collinear starts. The list's distances and energies, per Co, are from rougher runs with fewer k-points, on the structure relaxed from parallel spins. With the full k-points, and relaxed only where that promised a gain, the best other state lies 0.1 meV per Co lower. That is so slight that parallel spins are shown by convention. In the rougher runs, an opposed order at +1.0 meV per Co has a gap in r²SCAN+U that is 0.06 eV wider than parallel spins'. The list leaves out further states, from +1.0 up.", "The electrons with a U may settle in several states, and this is the lowest that a search found in this cell."]}}